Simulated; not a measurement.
{"material": "amorphous SiO₂/largely crystalline HfO₂ with an oxide layer of 75% Ti and 25% Mg", "family": "dipole layers between amorphous silica and largely crystalline hafnia", "design": {"dopant": "Mg", "codopant": "Ti", "share": 75}, "added_cations_1e14_per_cm2": {"Mg": 1.81, "Ti": 5.44}, "method": "Learned potentials made this structure. NEP89 quenched the two films, and PET-MAD relaxed them, and then, with every mass set to 25 u, melted the middle of the stack at 5000 K, held it at 3200 K for 4.5 ps, cooled it to 1400 K in 9 ps and then to 100 K, and relaxed it. r²SCAN at 500 eV (PAW, Γ point, dipole correction) then relaxed it for up to 12 steps, towards 0.12 eV/Å. Atoms tagged 0 stayed where the potentials put them, and those tagged 2 moved as one body. The undoped stacks' and crystalline oxides' values were calculated beforehand in the DFT code, with the same PAW files. A threshold shift is the vacuum step of a blank, which is the same stack with a layer of HfO₂, less this stack's.", "check_against_measurements": "This method missed its check: for six elements, differences between mean shifts were 0.32 V off, where 0.25 was allowed and predicting no change gives 0.44. That supports a large change's direction, and not its size. The other quantities are unchecked. Measured with Ti alone, in other stacks: about +0.25 V for 1 nm of its oxide (Maeng et al., Applied Physics Letters 96, 082905, 2010).", "limits": "There is no silicon channel, gate metal or fixed charge, and the layer was put at the interface by hand. The potentials have no explicit long-range electrostatics. PET-MAD's energies favour large dipoles more than r²SCAN's do, so it probably exaggerates differences between layers. The slab's free faces can set its gap. The melt's height is fixed by an assumed volume for each oxide, which the added thickness mostly repeats.", "note": "This is one small glass. Its step scatters from glass to glass by 0.6 to 1.2 V, depending on the layer, so only the mean of many is a prediction. A state's shares are as the DFT code divides it among the atoms, and another division would give other shares.", "zero_of_the_shifts": "The blank only adds HfO₂ to HfO₂, which should shift nothing, yet its vacuum step lies 0.26 ± 0.05 V from that of the stack with no layer, for an unknown cause. So the zero of these shifts is unsure by about that much, and those from the blank were mostly more negative than the measured ones. This layer's mean shift is negative from the blank and positive from the stack with no layer, so the calculation doesn't show which way it moves a threshold.", "threshold_shift_of_all_cells_V": {"mean": -0.209, "standard_error": 0.064, "cells": 125, "mean_from_the_stack_with_no_layer": 0.057}, "r2SCAN": {"vacuum_step_hafnia_less_silica_eV": -1.683, "slab_gap_eV": 3.201, "highest_filled_state_shares": {"O": 0.94, "Si": 0.04, "Hf": 0.0, "Ti": 0.0, "Mg": 0.01}, "lowest_empty_state_shares": {"O": 0.22, "Si": 0.0, "Hf": 0.05, "Ti": 0.73, "Mg": 0.0}, "threshold_shift_V": 0.039, "largest_force_left_eV_per_angstrom": 0.09, "dopants": {"Mg": {"effective_coordination_number": 3.61, "oxygen_bond_angstrom": 1.964, "share_of_its_oxygens_on_Si": 0.38, "share_of_its_oxygens_on_Hf": 0.75}, "Ti": {"effective_coordination_number": 4.29, "oxygen_bond_angstrom": 1.863, "share_of_its_oxygens_on_Si": 0.35, "share_of_its_oxygens_on_Hf": 0.65}}, "Si_O_Si_bridges": 40, "oxygens_on_one_Si": 16, "O_O_bonds": 0}, "structure_from_the_learned_potentials": {"cell_angstrom": [10.5, 10.5, 29.0], "elements": "O Si Si O O Si Si O O Si O O Si O O O O O Si O O O O O O O O O Si O O Si O O O Si Si O O O Si O O O Si O O Si O O Si Si Si O Si O O O O Si O O Si Si Si O Si Si O O O O O O Hf O Hf Hf O O O O Hf Hf O Hf O O O O O O Hf Hf O O Hf Hf O O Hf O O Hf Hf O O O O Hf Hf O O Hf O O Hf O O O O O Hf O O Hf O Hf O Hf O O O O Hf O O O Hf O O O O Hf O O Ti Ti Mg O Mg O O O Ti Ti Ti O O O O O Ti O O O", "tags": "0111010000010110100011110101010100000000111101111010001110010101110110011122112221212211122212112211221222211112112111221212121112222212112211211111111111111111111111", "positions_angstrom": [[0.079, 10.281, 7.802], [7.985, 6.275, 13.85], [7.398, 5.986, 11.008], [1.158, 3.635, 9.992], [1.404, 2.57, 7.599], [7.11, 3.25, 9.319], [5.028, 10.358, 7.167], [2.867, 2.865, 5.488], [10.083, 4.404, 7.822], [9.795, 4.608, 6.211], [2.537, 8.238, 8.571], [8.661, 6.934, 10.886], [1.362, 2.436, 5.977], [1.701, 0.241, 11.949], [2.797, 0.096, 9.663], [9.0, 10.304, 5.643], [6.005, 6.832, 10.956], [5.268, 10.115, 8.746], [1.043, 3.939, 8.398], [8.203, 4.44, 5.86], [8.498, 9.871, 9.971], [5.877, 2.554, 10.17], [10.361, 2.574, 12.083], [0.639, 9.007, 10.192], [4.459, 1.349, 6.863], [1.551, 4.108, 14.669], [0.972, 0.906, 5.587], [4.109, 8.408, 10.507], [0.024, 10.211, 6.165], [3.457, 6.396, 12.028], [4.045, 9.175, 6.634], [2.574, 3.007, 14.034], [6.815, 3.069, 7.643], [0.403, 8.743, 5.644], [2.076, 5.134, 8.004], [9.358, 0.05, 8.855], [3.682, 5.298, 8.226], [0.218, 3.483, 5.45], [10.279, 6.094, 5.761], [7.656, 1.917, 5.524], [4.429, 6.831, 10.786], [7.535, 3.01, 15.035], [7.325, 5.5, 12.6], [5.965, 8.921, 16.389], [0.621, 7.326, 6.384], [4.049, 5.617, 9.75], [2.052, 1.549, 14.554], [4.278, 9.955, 10.039], [4.984, 0.288, 11.217], [2.228, 7.192, 6.173], [1.588, 8.041, 14.621], [4.264, 2.882, 6.334], [7.805, 0.562, 6.388], [8.265, 0.832, 7.934], [5.864, 1.616, 11.518], [2.438, 3.025, 12.4], [7.249, 4.791, 9.875], [6.435, 10.212, 6.384], [4.238, 3.925, 7.592], [1.831, 6.428, 11.934], [4.31, 6.599, 7.472], [1.399, 6.678, 10.38], [3.308, 7.849, 7.182], [1.089, 3.554, 11.619], [1.15, 7.778, 9.242], [0.042, 0.894, 9.895], [7.058, 3.302, 6.072], [1.363, 10.498, 10.419], [1.408, 7.513, 13.063], [5.545, 3.432, 5.455], [0.199, 7.421, 7.968], [8.467, 2.511, 9.85], [8.322, 2.427, 17.668], [0.385, 5.747, 18.362], [4.132, 3.778, 22.024], [0.25, 3.781, 23.498], [4.513, 3.836, 18.125], [10.249, 0.115, 18.287], [5.547, 5.533, 21.541], [3.018, 5.528, 21.736], [2.692, 0.277, 23.547], [6.228, 6.998, 19.292], [6.796, 2.027, 23.124], [7.305, 5.458, 19.765], [8.269, 5.528, 21.736], [6.796, 9.026, 23.125], [9.122, 10.384, 16.578], [6.595, 0.238, 18.96], [3.722, 0.337, 19.965], [7.941, 7.276, 23.548], [5.501, 3.781, 23.496], [5.545, 2.031, 21.539], [0.55, 0.47, 13.557], [1.547, 9.026, 23.126], [4.334, 8.813, 18.17], [8.87, 3.724, 19.934], [1.546, 5.527, 23.127], [4.133, 7.278, 22.026], [9.897, 1.693, 14.686], [8.932, 7.032, 19.911], [1.546, 2.027, 23.124], [0.251, 0.281, 23.498], [0.503, 1.898, 17.604], [9.384, 3.778, 22.024], [9.383, 7.28, 22.025], [0.25, 7.282, 23.5], [0.296, 2.032, 21.541], [5.829, 3.684, 16.61], [9.083, 0.617, 19.783], [5.594, 2.14, 14.858], [2.164, 5.481, 19.516], [3.019, 9.027, 21.736], [4.445, 0.632, 15.741], [2.325, 1.982, 19.672], [7.942, 0.277, 23.547], [0.306, 8.615, 18.446], [6.312, 8.796, 18.451], [1.138, 3.628, 19.474], [2.691, 7.275, 23.549], [3.018, 2.03, 21.735], [6.272, 3.714, 19.303], [8.268, 9.028, 21.736], [7.773, 9.129, 15.607], [2.692, 3.777, 23.55], [8.194, 5.302, 17.945], [9.382, 0.279, 22.023], [1.28, 0.275, 19.606], [2.641, 9.256, 19.249], [9.55, 10.381, 12.366], [4.132, 0.279, 22.024], [5.5, 0.282, 23.497], [0.298, 5.532, 21.542], [8.269, 2.029, 21.734], [5.5, 7.281, 23.5], [7.458, 1.911, 19.521], [0.297, 9.031, 21.54], [2.414, 10.04, 17.254], [8.174, 8.142, 17.44], [6.797, 5.527, 23.126], [5.547, 9.031, 21.542], [3.338, 5.361, 17.949], [2.746, 7.344, 19.922], [7.942, 3.777, 23.549], [10.025, 3.754, 18.237], [3.302, 2.291, 17.915], [5.327, 2.183, 12.931], [0.253, 5.245, 15.071], [3.981, 9.478, 16.328], [2.298, 1.393, 16.49], [7.267, 5.787, 15.253], [9.14, 8.708, 11.349], [3.617, 3.803, 20.005], [7.405, 1.312, 11.925], [0.98, 6.862, 15.59], [9.055, 1.434, 11.266], [7.533, 4.396, 16.328], [9.652, 7.216, 18.309], [9.527, 5.778, 13.902], [3.946, 3.276, 14.813], [7.189, 0.518, 15.074], [7.968, 7.916, 13.999], [0.674, 9.372, 14.695], [8.599, 1.596, 15.791], [9.688, 4.289, 16.234], [1.01, 5.068, 12.208], [3.113, 8.437, 15.074]]}, "structure_after_r2SCAN": {"cell_angstrom": [10.5, 10.5, 29.0], "elements": "O Si Si O O Si Si O O Si O O Si O O O O O Si O O O O O O O O O Si O O Si O O O Si Si O O O Si O O O Si O O Si O O Si Si Si O Si O O O O Si O O Si Si Si O Si Si O O O O O O Hf O Hf Hf O O O O Hf Hf O Hf O O O O O O Hf Hf O O Hf Hf O O Hf O O Hf Hf O O O O Hf Hf O O Hf O O Hf O O O O O Hf O O Hf O Hf O Hf O O O O Hf O O O Hf O O O O Hf O O Ti Ti Mg O Mg O O O Ti Ti Ti O O O O O Ti O O O", "tags": "0111010000010110100011110101010100000000111101111010001110010101110110011122112221212211122212112211221222211112112111221212121112222212112211211111111111111111111111", "positions_angstrom": [[0.079, 10.281, 7.802], [7.77, 6.058, 13.796], [7.285, 5.944, 10.956], [1.127, 3.584, 9.982], [1.404, 2.57, 7.599], [7.046, 3.241, 9.304], [5.028, 10.358, 7.167], [2.867, 2.865, 5.488], [10.083, 4.404, 7.822], [9.795, 4.608, 6.211], [2.537, 8.238, 8.571], [8.557, 6.88, 10.893], [1.362, 2.436, 5.977], [1.613, 0.188, 11.964], [2.763, 0.11, 9.67], [9.0, 10.304, 5.643], [5.919, 6.834, 10.964], [5.268, 10.115, 8.746], [1.043, 3.939, 8.398], [8.203, 4.44, 5.86], [8.453, 9.858, 9.929], [5.809, 2.562, 10.174], [10.273, 2.517, 12.079], [0.609, 9.009, 10.161], [4.459, 1.349, 6.863], [1.361, 4.079, 14.655], [0.972, 0.906, 5.587], [4.046, 8.417, 10.521], [0.024, 10.211, 6.165], [3.34, 6.414, 12.034], [4.045, 9.175, 6.634], [2.355, 2.937, 14.051], [6.815, 3.069, 7.643], [0.403, 8.743, 5.644], [2.076, 5.134, 8.004], [9.358, 0.05, 8.855], [3.682, 5.298, 8.226], [0.218, 3.483, 5.45], [10.279, 6.094, 5.761], [7.656, 1.917, 5.524], [4.34, 6.837, 10.804], [7.261, 2.747, 14.966], [7.166, 5.334, 12.494], [5.622, 8.655, 16.35], [0.621, 7.326, 6.384], [3.992, 5.619, 9.762], [1.756, 1.506, 14.537], [4.245, 9.952, 10.022], [4.956, 0.262, 11.209], [2.228, 7.192, 6.173], [1.313, 7.878, 14.622], [4.264, 2.882, 6.334], [7.805, 0.562, 6.388], [8.265, 0.832, 7.934], [5.776, 1.621, 11.521], [2.324, 2.978, 12.418], [7.15, 4.801, 9.784], [6.435, 10.212, 6.384], [4.238, 3.925, 7.592], [1.714, 6.379, 11.915], [4.31, 6.599, 7.472], [1.331, 6.666, 10.361], [3.308, 7.849, 7.182], [0.997, 3.5, 11.6], [1.143, 7.78, 9.231], [-0.006, 0.888, 9.903], [7.058, 3.302, 6.072], [1.323, 10.493, 10.418], [1.188, 7.408, 13.052], [5.545, 3.432, 5.455], [0.199, 7.421, 7.968], [8.395, 2.506, 9.858], [8.008, 2.107, 17.596], [0.029, 5.45, 18.278], [3.662, 3.454, 21.93], [-0.22, 3.457, 23.405], [4.139, 3.539, 18.01], [9.89, -0.203, 18.247], [5.077, 5.209, 21.447], [2.548, 5.204, 21.642], [2.222, -0.047, 23.453], [5.845, 6.658, 19.181], [6.325, 1.703, 23.031], [6.906, 5.126, 19.667], [7.799, 5.204, 21.643], [6.326, 8.702, 23.031], [8.817, 10.096, 16.49], [6.217, -0.062, 18.846], [3.322, 0.042, 19.864], [7.471, 6.952, 23.454], [5.031, 3.457, 23.402], [5.075, 1.707, 21.445], [0.377, 0.344, 13.521], [1.077, 8.701, 23.032], [3.972, 8.519, 18.13], [8.471, 3.41, 19.85], [1.076, 5.203, 23.033], [3.663, 6.954, 21.932], [9.617, 1.452, 14.656], [8.543, 6.718, 19.823], [1.076, 1.703, 23.031], [-0.22, -0.043, 23.404], [0.209, 1.588, 17.635], [8.914, 3.454, 21.931], [8.912, 6.955, 21.931], [-0.22, 6.958, 23.407], [-0.174, 1.708, 21.447], [5.571, 3.405, 16.576], [8.678, 0.286, 19.702], [5.317, 1.916, 14.842], [1.804, 5.162, 19.422], [2.549, 8.703, 21.643], [4.102, 0.389, 15.684], [1.924, 1.662, 19.54], [7.472, -0.048, 23.453], [-0.037, 8.301, 18.394], [5.939, 8.482, 18.388], [0.753, 3.342, 19.458], [2.221, 6.951, 23.455], [2.548, 1.706, 21.642], [5.881, 3.39, 19.225], [7.798, 8.704, 21.642], [7.429, 8.878, 15.573], [2.222, 3.453, 23.456], [7.849, 4.994, 17.87], [8.912, -0.045, 21.929], [0.886, -0.059, 19.589], [2.255, 8.938, 19.183], [9.415, 10.309, 12.298], [3.661, -0.046, 21.93], [5.03, -0.042, 23.403], [-0.173, 5.208, 21.448], [7.798, 1.705, 21.641], [5.03, 6.957, 23.406], [7.071, 1.602, 19.422], [-0.173, 8.707, 21.447], [2.064, 9.769, 17.216], [7.825, 7.881, 17.401], [6.327, 5.203, 23.032], [5.077, 8.707, 21.448], [2.927, 5.032, 17.825], [2.421, 7.013, 19.841], [7.472, 3.453, 23.455], [9.671, 3.454, 18.194], [2.954, 1.998, 17.812], [5.15, 2.13, 12.921], [-0.023, 5.078, 15.126], [3.671, 9.238, 16.309], [1.949, 1.093, 16.426], [6.982, 5.529, 15.144], [9.054, 8.651, 11.274], [3.24, 3.495, 19.889], [7.313, 1.337, 11.959], [0.592, 6.764, 15.589], [8.949, 1.411, 11.256], [7.248, 4.14, 16.232], [9.291, 6.918, 18.243], [9.306, 5.536, 13.88], [3.718, 3.119, 14.86], [6.846, 0.26, 15.042], [7.751, 7.688, 13.994], [0.503, 9.274, 14.68], [8.291, 1.317, 15.724], [9.393, 4.01, 16.189], [0.898, 5.014, 12.158], [2.856, 8.149, 15.078]]}, "run_times": ["melt and quench of 2 cells with the learned potential PET-MAD, 64 runs (166 atoms): 2,293 to 5,733 s each on 4 vCPUs (AMD EPYC, Intel Xeon).", "r²SCAN relaxation, 127 runs (166 atoms): 90 to 1,188 s each on 16 vCPUs (AMD EPYC, Intel Xeon).", "HSE06 single point, 4 runs (166 atoms): 429 to 590 s each on 16 vCPUs (AMD EPYC)."]}